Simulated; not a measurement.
{"material": "amorphous SiO₂/largely crystalline HfO₂ with an oxide layer of Ga, at 3.6×10¹⁴ cations/cm²", "family": "thinner and thicker dipole layers between amorphous silica and largely crystalline hafnia", "design": {"dopant": "Ga", "codopant": null, "share": 50, "cations": 4}, "added_cations_1e14_per_cm2": {"Ga": 3.63}, "method": "Learned potentials made this structure. NEP89 quenched the two films, and PET-MAD relaxed them, and then, with every mass set to 25 u, melted the middle of the stack at 5000 K, held it at 3200 K for 4.5 ps, cooled it to 1400 K in 9 ps and then to 100 K, and relaxed it. r²SCAN at 500 eV (PAW, Γ point, dipole correction) then relaxed it for up to 12 steps, towards 0.12 eV/Å. Atoms tagged 0 stayed where the potentials put them, and those tagged 2 moved as one body. The undoped stacks' and crystalline oxides' values were calculated beforehand in the DFT code, with the same PAW files. A threshold shift is the vacuum step of a blank, which is the same stack with a layer of HfO₂, less this stack's. The blank's layer has as many cations as this one. What HSE06 adds to the blank is taken from a blank with eight. No cell was tested for whether bonds still join the silica to the hafnia.", "check_against_measurements": "At this dose the method failed its check. With La, Al and Y, mean shifts from the blank were 0.165 V off, where predicting no shift gives 0.166, though the three came out in the measured order. From the stack with no layer, which wasn't the check's zero, they were 0.05 V off. The measured values were interpolated or scaled from other doses, and the other elements and quantities are unchecked at this one. No measured shift was compared for Ga.", "limits": "There is no silicon channel, gate metal or fixed charge, and the layer was put at the interface by hand. The potentials have no explicit long-range electrostatics. PET-MAD's energies favour large dipoles more than r²SCAN's do, so it probably exaggerates differences between layers. The slab's free faces can set its gap. The melt's height is fixed by an assumed volume for each oxide, which the added thickness mostly repeats.", "note": "This is one small glass. Its step scatters from glass to glass by 0.6 to 1.2 V, depending on the layer, so only the mean of many is a prediction. A state's shares are as the DFT code divides it among the atoms, and another division would give other shares.", "zero_of_the_shifts": "The blank only adds HfO₂ to HfO₂, which should shift nothing, yet its vacuum step lies 0.21 ± 0.05 V from that of the stack with no layer, for an unknown cause. So the zero of these shifts is unsure by about that much, and those from the blank were mostly more negative than the measured ones.", "threshold_shift_of_all_cells_V": {"mean": 0.1, "standard_error": 0.074, "cells": 126, "mean_from_the_stack_with_no_layer": 0.311}, "r2SCAN": {"vacuum_step_hafnia_less_silica_eV": -1.862, "slab_gap_eV": 3.957, "highest_filled_state_shares": {"Si": 0.03, "O": 0.94, "Hf": 0.0, "Ga": 0.02}, "lowest_empty_state_shares": {"Si": 0.0, "O": 0.4, "Hf": 0.59, "Ga": 0.0}, "threshold_shift_V": 0.541, "largest_force_left_eV_per_angstrom": 0.074, "dopants": {"Ga": {"effective_coordination_number": 4.01, "oxygen_bond_angstrom": 1.86, "share_of_its_oxygens_on_Si": 0.57, "share_of_its_oxygens_on_Hf": 0.36}}, "Si_O_Si_bridges": 43, "oxygens_on_one_Si": 10, "O_O_bonds": 0}, "structure_from_the_learned_potentials": {"cell_angstrom": [10.5, 10.5, 28.0], "elements": "Si Si O O O O Si Si O Si Si Si O O Si O O O O O Si Si Si O Si Si O O Si Si O Si O O O O O Si Si O O O O O O O O O O O Si O Si O O O Si O O O Si O O O O O O O O Si Si O O O O O Hf Hf Hf O O O Hf O O O O O Hf O Hf O Hf O O O O Hf O O Hf O Hf Hf Hf O O Hf Hf O Hf O O O O O Hf O O O O O Hf Hf Hf O Hf O Hf O O O O O O Hf O O O O O Hf O Hf O Ga O O O Ga O O Ga Ga", "tags": "1110111010001000001010101001111100010000111001100100101001011110011001011121111112121222212121211222122211121122221211122121211222111122222211211111111111", "positions_angstrom": [[1.945, 7.612, 14.401], [8.114, 1.045, 9.421], [1.946, 5.669, 9.826], [2.651, 1.291, 7.479], [3.824, 9.158, 11.33], [9.886, 9.348, 11.865], [3.989, 8.989, 12.94], [8.625, 1.405, 6.369], [9.529, 6.692, 11.493], [2.862, 2.906, 7.409], [1.826, 6.92, 8.762], [10.411, 3.842, 6.32], [3.359, 10.193, 13.747], [6.499, 3.457, 7.643], [7.624, 4.631, 7.687], [4.256, 3.054, 6.488], [7.015, 5.874, 6.863], [8.949, 10.359, 5.947], [8.007, 8.058, 13.172], [7.37, 8.236, 5.821], [0.053, 0.23, 11.287], [3.783, 0.12, 7.516], [3.04, 4.513, 10.206], [3.461, 9.398, 6.485], [8.806, 8.121, 11.712], [7.291, 8.768, 9.027], [8.755, 1.414, 8.012], [0.5, 4.233, 12.993], [9.989, 2.972, 12.652], [7.755, 3.839, 10.523], [9.243, 2.77, 14.098], [5.345, 5.207, 11.881], [2.096, 7.242, 5.616], [6.136, 8.044, 8.137], [7.091, 1.838, 5.883], [6.605, 4.254, 11.56], [9.135, 4.276, 7.232], [0.604, 6.722, 6.103], [6.324, 7.329, 6.674], [3.176, 3.6, 8.868], [6.067, 4.228, 16.876], [0.139, 1.526, 12.282], [7.378, 2.342, 10.014], [7.843, 4.937, 9.25], [9.776, 2.42, 5.738], [7.721, 8.227, 10.492], [1.756, 8.28, 9.637], [1.421, 3.504, 6.902], [3.222, 7.095, 7.939], [9.107, 3.607, 11.416], [3.409, 7.758, 6.461], [8.639, 8.682, 8.068], [6.514, 7.439, 13.561], [4.869, 7.239, 5.952], [2.591, 2.873, 14.368], [10.0, 7.893, 5.838], [8.78, 8.806, 6.42], [1.575, 0.019, 10.73], [7.026, 10.352, 9.275], [9.329, 5.71, 14.585], [3.492, 3.349, 13.007], [5.981, 6.617, 12.277], [4.408, 4.703, 13.112], [5.224, 0.85, 7.292], [3.758, 9.966, 8.977], [4.531, 2.096, 13.056], [4.439, 5.285, 10.53], [0.204, 5.249, 5.483], [0.657, 6.54, 7.721], [2.731, 9.492, 10.173], [5.748, 2.313, 6.771], [9.449, 0.652, 10.209], [3.224, 4.292, 16.916], [6.15, 2.517, 18.853], [7.871, 2.52, 22.512], [8.546, 4.102, 16.651], [7.09, 6.064, 16.84], [4.695, 4.313, 18.39], [4.632, 7.799, 18.438], [6.047, 7.909, 17.024], [2.196, 6.217, 15.15], [2.621, 6.025, 22.506], [9.883, 7.71, 18.403], [10.312, 2.523, 22.455], [0.87, 0.875, 16.903], [7.873, 6.019, 22.507], [2.614, 9.524, 22.509], [10.266, 7.776, 20.498], [9.017, 7.772, 22.084], [5.48, 8.711, 13.569], [6.43, 9.52, 20.984], [0.9, 2.628, 18.783], [9.018, 0.769, 22.087], [0.808, 5.923, 18.838], [7.543, 4.267, 20.695], [0.396, 7.24, 16.762], [6.157, 9.635, 18.884], [3.764, 0.771, 22.085], [5.016, 0.77, 20.5], [7.546, 0.768, 20.699], [2.132, 2.587, 17.069], [5.017, 7.769, 20.498], [3.764, 7.773, 22.082], [3.767, 4.272, 22.086], [9.991, 0.761, 18.356], [3.636, 9.719, 18.502], [2.733, 3.578, 11.526], [1.181, 6.025, 20.979], [7.332, 9.599, 17.233], [6.086, 6.016, 18.741], [6.431, 6.019, 20.984], [7.544, 7.771, 20.697], [5.016, 4.27, 20.502], [10.268, 0.771, 20.499], [0.86, 9.438, 18.669], [10.313, 6.024, 22.452], [2.134, 6.02, 17.126], [6.655, 6.55, 14.903], [3.579, 2.463, 18.544], [2.294, 7.775, 20.69], [2.296, 0.774, 20.693], [6.098, 0.803, 16.832], [6.43, 2.517, 20.985], [7.371, 2.489, 17.239], [1.178, 9.524, 20.979], [8.84, 2.541, 18.664], [4.775, 0.836, 18.37], [10.308, 9.524, 22.454], [1.181, 2.523, 20.981], [2.619, 2.524, 22.51], [3.075, 7.819, 17.12], [8.524, 8.025, 16.446], [1.677, 8.962, 15.27], [8.725, 6.039, 18.284], [5.055, 9.52, 22.452], [9.018, 4.268, 22.082], [5.061, 2.52, 22.458], [5.063, 6.024, 22.458], [7.866, 9.52, 22.517], [2.295, 4.273, 20.695], [3.595, 6.013, 18.685], [9.924, 4.286, 18.377], [10.267, 4.269, 20.496], [2.162, 9.702, 17.018], [3.372, 0.946, 16.389], [3.633, 1.278, 14.445], [0.616, 4.101, 16.628], [0.413, 7.474, 13.75], [8.817, 9.472, 18.615], [10.266, 5.874, 12.884], [3.036, 7.702, 13.238], [8.561, 0.787, 16.861], [9.807, 4.055, 15.23], [9.774, 7.379, 15.257]]}, "structure_after_r2SCAN": {"cell_angstrom": [10.5, 10.5, 28.0], "elements": "Si Si O O O O Si Si O Si Si Si O O Si O O O O O Si Si Si O Si Si O O Si Si O Si O O O O O Si Si O O O O O O O O O O O Si O Si O O O Si O O O Si O O O O O O O O Si Si O O O O O Hf Hf Hf O O O Hf O O O O O Hf O Hf O Hf O O O O Hf O O Hf O Hf Hf Hf O O Hf Hf O Hf O O O O O Hf O O O O O Hf Hf Hf O Hf O Hf O O O O O O Hf O O O O O Hf O Hf O Ga O O O Ga O O Ga Ga", "tags": "1110111010001000001010101001111100010000111001100100101001011110011001011121111112121222212121211222122211121122221211122121211222111122222211211111111111", "positions_angstrom": [[1.735, 7.757, 14.149], [8.07, 1.077, 9.41], [1.963, 5.687, 9.842], [2.651, 1.291, 7.479], [3.788, 9.247, 11.293], [9.896, 9.379, 11.745], [3.987, 9.083, 12.883], [8.625, 1.405, 6.369], [9.546, 6.705, 11.251], [2.862, 2.906, 7.409], [1.826, 6.92, 8.762], [10.411, 3.842, 6.32], [3.45, 10.29, 13.739], [6.499, 3.457, 7.643], [7.624, 4.631, 7.687], [4.256, 3.054, 6.488], [7.015, 5.874, 6.863], [8.949, 10.359, 5.947], [8.067, 8.064, 13.085], [7.37, 8.236, 5.821], [0.047, 0.282, 11.222], [3.783, 0.12, 7.516], [3.065, 4.529, 10.18], [3.461, 9.398, 6.485], [8.873, 8.127, 11.58], [7.291, 8.768, 9.027], [8.755, 1.414, 8.012], [0.476, 4.229, 12.878], [9.973, 2.976, 12.528], [7.736, 3.838, 10.491], [9.075, 2.807, 13.88], [5.377, 5.264, 11.79], [2.096, 7.242, 5.616], [6.136, 8.044, 8.137], [7.091, 1.838, 5.883], [6.658, 4.3, 11.593], [9.135, 4.276, 7.232], [0.604, 6.722, 6.103], [6.324, 7.329, 6.674], [3.176, 3.6, 8.868], [5.592, 4.388, 16.54], [0.172, 1.532, 12.263], [7.286, 2.356, 9.992], [7.843, 4.937, 9.25], [9.776, 2.42, 5.738], [7.682, 8.252, 10.493], [1.737, 8.288, 9.628], [1.421, 3.504, 6.902], [3.222, 7.095, 7.939], [9.151, 3.583, 11.248], [3.409, 7.758, 6.461], [8.639, 8.682, 8.068], [6.486, 7.512, 13.331], [4.869, 7.239, 5.952], [2.526, 2.985, 14.289], [10.0, 7.893, 5.838], [8.78, 8.806, 6.42], [1.55, 0.077, 10.628], [7.026, 10.352, 9.275], [9.13, 5.822, 14.168], [3.507, 3.492, 13.006], [5.976, 6.732, 12.026], [4.414, 4.86, 13.042], [5.224, 0.85, 7.292], [3.758, 9.966, 8.977], [4.606, 2.291, 13.161], [4.497, 5.256, 10.429], [0.204, 5.249, 5.483], [0.657, 6.54, 7.721], [2.699, 9.52, 10.131], [5.748, 2.313, 6.771], [9.402, 0.755, 10.225], [2.75, 4.47, 16.622], [5.662, 2.662, 18.475], [7.347, 2.701, 22.136], [8.073, 4.299, 16.287], [6.668, 6.164, 16.569], [4.206, 4.48, 18.043], [4.194, 7.978, 18.062], [5.639, 8.035, 16.654], [1.903, 6.329, 14.865], [2.097, 6.205, 22.13], [9.432, 7.926, 17.97], [9.789, 2.704, 22.079], [0.426, 1.045, 16.546], [7.349, 6.199, 22.131], [2.091, 9.704, 22.133], [9.743, 7.956, 20.122], [8.494, 7.953, 21.709], [5.525, 8.816, 13.396], [5.907, 9.7, 20.608], [0.403, 2.8, 18.418], [8.495, 0.95, 21.711], [0.31, 6.127, 18.473], [7.02, 4.447, 20.319], [-0.018, 7.454, 16.335], [5.673, 9.812, 18.478], [3.241, 0.952, 21.709], [4.493, 0.951, 20.124], [7.022, 0.948, 20.323], [1.703, 2.752, 16.7], [4.494, 7.95, 20.122], [3.241, 7.954, 21.706], [3.243, 4.453, 21.71], [9.512, 0.952, 17.971], [3.146, 9.864, 18.202], [2.772, 3.625, 11.518], [0.658, 6.206, 20.603], [6.886, 9.766, 16.823], [5.612, 6.179, 18.421], [5.907, 6.2, 20.608], [7.021, 7.952, 20.321], [4.493, 4.451, 20.126], [9.744, 0.952, 20.123], [0.361, 9.604, 18.299], [9.79, 6.205, 22.076], [1.681, 6.201, 16.812], [6.513, 6.572, 14.622], [3.097, 2.628, 18.208], [1.771, 7.956, 20.314], [1.772, 0.955, 20.317], [5.612, 0.983, 16.407], [5.906, 2.698, 20.609], [6.887, 2.659, 16.864], [0.655, 9.705, 20.604], [8.345, 2.728, 18.286], [4.292, 0.983, 17.997], [9.785, 9.705, 22.078], [0.658, 2.704, 20.606], [2.096, 2.704, 22.134], [2.651, 7.994, 16.765], [8.174, 8.282, 16.055], [1.386, 9.167, 14.886], [8.272, 6.232, 17.919], [4.532, 9.7, 22.076], [8.494, 4.449, 21.706], [4.538, 2.7, 22.082], [4.54, 6.204, 22.082], [7.342, 9.701, 22.141], [1.772, 4.454, 20.319], [3.131, 6.202, 18.351], [9.461, 4.457, 18.025], [9.744, 4.45, 20.12], [1.708, 9.856, 16.684], [2.963, 1.052, 16.192], [3.615, 1.396, 14.404], [0.182, 4.29, 16.321], [0.274, 7.55, 13.411], [8.321, 9.662, 18.243], [10.296, 5.869, 12.637], [3.018, 7.82, 13.19], [8.093, 0.98, 16.491], [9.385, 4.214, 14.939], [9.358, 7.57, 14.763]]}, "run_times": ["melt and quench of 2 cells with the learned potential PET-MAD, 64 runs (154 atoms): 1,950 to 4,652 s each on 4 vCPUs (AMD EPYC, Intel Xeon).", "r²SCAN relaxation, 128 runs (154 atoms): 86 to 663 s each on 16 vCPUs (AMD EPYC, Intel Xeon).", "HSE06 single point, 4 runs (154 atoms): 330 to 685 s each on 16 vCPUs (AMD EPYC, Intel Xeon)."]}